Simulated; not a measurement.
{"formula": "Ta2AlC", "space_group": "P6_3/mmc", "property": "the elastic constants, and the bulk, shear and Young's moduli, in HSE06+D3", "method": {"name": "small strains in HSE06, starting from the crystal as relaxed in HSE06+D3", "program": "dft", "run_in": "HSE06+D3", "as_run": ["The DFT code strained the relaxed crystal in HSE06+D3. Its stresses are corrected for a coarse k-mesh by runs of r²SCAN+rVV10. r²SCAN has next to no gap there, so that correction is rough."], "in_general": "The crystal is relaxed in HSE06, with D3 dispersion if its ground state is in HSE06+D3 or has layers, chains or molecules, and strained slightly along each independent direction, in its magnetic order. Each cell's atoms are relaxed on a coarse k-mesh, and r²SCAN's change of stress on a fine one corrects for that, except in magnetic, correlated or nearly gapless insulators. The moduli are Hill's means at 0 K. The DFT code relaxes the crystal and each strained cell's atoms, and gives the stresses. Our own scripts combine them and fit the constants.", "caveats": ["Those differ slightly, which adds to the error of any difference between the runs, and can by itself fail a check."]}, "caution": "Some of these results are doubtful; see the notes after them.", "structure": {"cell": {"a": 3.045, "c": 13.684}, "sites": [["Ta", "4f", "1/3", "2/3", 0.5907], ["Al", "2c", "1/3", "2/3", 0.25], ["C", "2a", 0, 0, 0]], "relaxed_in": "HSE06+D3", "starting_structure": "a calculated one from the Materials Project"}, "values": {"bulk_modulus_in_HSE06+D3_in_GPa": 226, "shear_modulus_in_HSE06+D3_in_GPa": 141, "Young's_modulus_in_HSE06+D3_in_GPa": 350}, "notes_on_the_results": {"notes": ["The DFT code strained the relaxed crystal in HSE06+D3. Its stresses are corrected for a coarse k-mesh by runs of r²SCAN+rVV10. r²SCAN has next to no gap there, so that correction is rough.", "Elastic constants in GPa (atoms relaxed under strains of about 2%, x along a and y in the plane of a and b): C₁₁ = 380, C₁₂ = 151, C₁₃ = 145, C₃₃ = 388, C₄₄ = 187.", "A polycrystal, by Hill's mean: bulk modulus 226 GPa, shear modulus 141 GPa, Young's modulus 350 GPa, Poisson's ratio 0.24.", "With 162 k-points on the coarse mesh in place of 128, the bulk and shear moduli are 226 and 140 GPa, and single strains' stiffnesses move by up to 3%.", "Held at the hybrid's lattice and not its own, and with its atoms relaxed, r²SCAN+rVV10 gives a bulk modulus of 242 GPa and a shear modulus of 141 GPa."], "on_the_method": {"caveats": ["With 162 k-points on the coarse mesh in place of 128, the bulk and shear moduli are 226 and 140 GPa, and single strains' stiffnesses move by up to 3%."]}}, "run_times": {"this_calculation": ["r²SCAN+rVV10 relaxation in a fixed cell for the elastic constants, 5 runs (8 atoms, 2,420 k-points): from 10 s (3 steps) to 69 s (5 steps) on 16 vCPUs, summing to 2.8 min.", "HSE06+D3 relaxation in a fixed cell for the elastic constants, 4 runs (8 atoms, 128 k-points): from 40 s to 88 s (both of those: 5 steps) on 16 vCPUs (AMD EPYC), summing to 4.0 min.", "r²SCAN+rVV10 single point for the elastic constants, 8 runs (8 atoms): from 3 s (128 k-points) to 4 s (162 k-points) on 4 vCPUs (AMD EPYC), summing to 28 s.", "r²SCAN+rVV10 single point for the elastic constants, 4 runs (8 atoms, 2,420 k-points): 5 to 14 s each on 16 vCPUs, summing to 39 s.", "HSE06+D3 single point for the elastic constants, 4 runs (8 atoms, 162 k-points): 19 to 43 s each on 16 vCPUs, summing to 1.9 min.", "Together these used 2.5 vCPU-hours."]}}